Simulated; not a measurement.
{"formula": "Bi", "space_group": "R-3m", "property": "the elastic constants, and the bulk, shear and Young's moduli", "method": {"name": "small strains, starting from the crystal as relaxed in OFR2", "program": "VASP 6.6.1", "run_in": "OFR2", "as_run": ["VASP strained the relaxed crystal, in OFR2."], "in_general": "The cell is strained slightly along each independent direction, its atoms are relaxed, and the elastic constants are read from the stresses, in the ground state's own method and magnetic order. The moduli are Hill's means for a dense polycrystal at 0 K. They say how a perfect crystal gives at first, and nothing of when it yields or breaks. Our DFT code, VASP or ABINIT gives the forces and stresses, and our own scripts fit the constants to them. Outside our DFT code they also relax the atoms, and they correct VASP's stress for its cutoff."}, "notes": ["VASP strained the relaxed crystal, in OFR2."], "caution": "Some of these results are doubtful; see the notes after them.", "structure": {"cell": {"a": 4.52, "c": 11.746}, "sites": [["Bi", "6c", 0, 0, 0.2348]], "relaxed_in": "OFR2", "starting_structure": "a measured one from the Crystallography Open Database"}, "values": {"bulk_modulus_in_GPa": null, "shear_modulus_in_GPa": null, "Young's_modulus_in_GPa": null}, "notes_on_the_results": {"notes": ["Stiffness: no reliable result. The energy jumps in a strained cell, as it does where the electrons end in another state, so the stresses give no reliable elastic constants.", "A linear fit to the stresses all the same gives, in GPa, C₁₁ = 81.1, C₁₂ = 24.7, C₁₃ = 24.9, C₃₃ = 38.9, C₄₄ = 15.8, C₁₄ = −10.2 (atoms relaxed under strains of about 1%, x along a and y in the plane of a and b). Hill's mean of those gives a bulk modulus of 36.6 GPa and a shear modulus of 17.5 GPa. These numbers may be far off, and don't count as results."]}, "run_times": {"this_calculation": ["The learned potential PET-OMat, finite-difference Hessian to precondition DFT's relaxation, 4 runs (2 atoms): 10 to 12 s each on 4 vCPUs (AMD EPYC), summing to 44 s.", "VASP, OFR2 relaxation in a fixed cell for the elastic constants, 4 runs (2 atoms, 18×18×18 k-mesh): from 11 min to 53 min (both of those: 3 steps) on 32 vCPUs, summing to 1.7 h.", "Together these used 54 vCPU-hours."]}}